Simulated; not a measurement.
{"series": "Decomposition of HfCp(L)3 in the gas", "what_changes": "the ligand L", "about": "These values are gathered from the members' own records, and the series may have further members that aren't given here. A pair of members is compared in the methods that have both. The methods disagree on it if two put it in opposite orders, each by more than any stated margin, and it's otherwise too close to tell if one is within that margin. Signs are counted likewise. A percentage is null where the mean size is within the margin. Agreement between methods doesn't show that they're right.", "quantities": [{"quantity": "log10 of the forward rate per second of the first step of decomposition, or of a ceiling on it, at 300 °C", "methods_and_checks": ["Single points in Gaussian bases in the DFT code, on PBE0-D3(BJ) structures, for the single steps that a search with the learned potential OrbMol-v2 found likeliest. Saddles have transition-state theory's rates, and bonds that break without one a ceiling, from rejoining at every collision. The rates are for 10 Pa of the vapour in 100 Pa of N2, and are forward ones alone, so less is lost where the products rejoin. Surfaces, chains and routes of several steps aren't counted, and can be far faster. Against 5 measured rates of silanes' and aluminium alkyls' eliminations at high pressure, the rates were off by a mean factor of 18.1 in ωB97M-V, 19.8 in PBE0-D3(BJ) and 86.0 in r²SCAN-D4. As free-energy barriers, in ωB97M-V, 8 differences between them of over 0.2 eV (0.68 on average) were 29% off, and 100% had the right sign. So ωB97M-V missed our pass mark (tenfold, with differences under 50% off and 85% right in sign). No transition metal's rate was checked, nor the slowing at low pressure."], "members": [{"member": "Hf(N(CH3)2)3Cp", "note": "In ωB97M-V at 300 °C the fastest is Hf(N(CH3)2)3Cp → Hf(CH3NCH2)(N(CH3)2)Cp + HN(CH3)2, which has only a ceiling. It's for single molecules, with no oligomer counted.", "ωB97M-V": -1.1, "PBE0-D3(BJ)": -0.8, "r²SCAN-D4": -1.2, "ωB97M(2)": -1.3}, {"member": "HfCpCl3", "note": "In ωB97M-V at 300 °C the fastest is HfCpCl3 → HfCl3 + Cp, which has only a ceiling. It's for single molecules, with no oligomer counted.", "ωB97M-V": -20.4, "PBE0-D3(BJ)": -19.4, "r²SCAN-D4": -18.2, "ωB97M(2)": -21.8, "CCSD(T)": -20.6}], "agreement": {"margin": 0.5, "all methods": {"on_each_member's_sign": {"agree": 2, "disagree": 0}, "on_each_pair's_order": {"agree": 1, "disagree": 0}}, "PBE0-D3(BJ) against ωB97M-V": {"on_each_member's_sign": {"agree": 2, "disagree": 0}, "on_each_pair's_order": {"agree": 1, "disagree": 0}, "mean_difference": 0.65, "mean_absolute_difference_as_percent_of_the_mean_size": 6.0, "mean_absolute_difference_in_changes_between_members_as_percent_of_their_mean_size": 3.6}, "r²SCAN-D4 against ωB97M-V": {"on_each_member's_sign": {"agree": 2, "disagree": 0}, "on_each_pair's_order": {"agree": 1, "disagree": 0}, "mean_difference": 1.05, "mean_absolute_difference_as_percent_of_the_mean_size": 10.7, "mean_absolute_difference_in_changes_between_members_as_percent_of_their_mean_size": 11.9}, "ωB97M(2) against ωB97M-V": {"on_each_member's_sign": {"agree": 2, "disagree": 0}, "on_each_pair's_order": {"agree": 1, "disagree": 0}, "mean_difference": -0.8, "mean_absolute_difference_as_percent_of_the_mean_size": 7.4, "mean_absolute_difference_in_changes_between_members_as_percent_of_their_mean_size": 6.2}}}]}